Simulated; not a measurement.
{"property": "core-level binding energies and their shifts (XPS)", "surface": "bare NiSi(010), in the setting Pnma, whose b is the shortest axis", "species": "TiCl4 (titanium tetrachloride), after a reaction on the surface. It is split into Cl3Ti (bonded to the surface's Ni and Si) and Cl (bonded to the surface's Si). Within the adsorbate 1 Ti–Cl bond opened. Within the slab 4 Ni–Si bonds formed.", "structure_from": "r²SCAN+rVV10 in our DFT code relaxed it, after a search with a learned potential. That search was for the whole adsorbate and met this product on the way, so other products may lie lower, and the barrier to it wasn't calculated.", "series": ["Core levels of the products of the adsorption of compounds of Ti on bare NiSi(010), in the setting Pnma, whose b is the shortest axis, changing the ligands", "Core levels of the products of the adsorption of the compounds MCl4 on bare NiSi(010), in the setting Pnma, whose b is the shortest axis, changing the central atom M", "Core levels of the products of the adsorption of TiCl4 on bare silicides and aluminides, changing the compound"], "slab": "The slab was cut from the bulk crystal, with 5 atomic layers. The lowest 2 are held at the bulk's places. Here its cell has 40 Ni, 40 Si, Ti and 4 Cl in all, on 1.13 nm², which makes 0.89 of the added species per nm². This five-layer slab takes a (1×2) distortion of up to 0.5 Å, which is calculated and not a measured one, and an adsorbate can change it. The clean face is metastable, as a rearranged form of a slab of 80 atoms lies about 0.1 eV lower in r²SCAN+rVV10.", "definition": "A binding energy is the energy that takes one electron out of that atom's core shell, with the other electrons relaxed and the nuclei held, as in the main line of an X-ray photoelectron spectrum (XPS). It counts from the Fermi level. For a shift from a gas, the clean face's work function is added. A shift is this line less the other, so that a positive one is a higher binding energy. Its initial-state part is the change in the depth of the shell's Kohn–Sham level without a hole, and its final-state part is the rest, which is negative where the hole is better screened. Satellites, multiplets and vibrations are left out.", "method": "Plane-wave PAW DFT in VASP 6.6.1, in r²SCAN, RPBE and PBEsol, all on that one structure, with a cutoff of 450 eV, real-space projectors, Gaussian smearing of 0.15 eV, a shifted 3×3 mesh, and the Coulomb kernel cut off across the vacuum. The PAW files are Ni, Si_GW, Ti_sv and Cl_GW. Each energy is the difference of two self-consistent total energies, with and without the hole (ΔSCF). The hole is spherical and has no spin, and the rest of the core is frozen. The runs have no spin. The electron goes to the Fermi level. Our own classical correction, for a charge and its mirror image with the calculated dipole, takes out the repulsion of the hole's periodic images. Charges are Bader's, from critic2, and count the hole's own. They're only a rough guide to a shift, since a hole makes its atom's basin swell, and the border between two atoms of one element moves easily. So a species' gain of Bader electrons overstates what the hole draws from the slab, most of all where its atom is bonded to the surface. A bond here is a distance within about 0.4 Å of the sum of two covalent radii.", "scale": "The calculation gives only differences, so each functional is made to match one measured line of each element, which no shift depends on: Ti 2p3/2 at 453.8 eV from the Fermi level in titanium (as given by the X-Ray Data Booklet); Cl 2p3/2 at 207.39 eV in HCl gas (as given by Beach, 1985); Ni 2p3/2 at 852.8 eV from the Fermi level in NiAl (as given by Hsu et al., 1988); Si 2p3/2 at 107.1 eV in SiH4 gas (our estimate from the 107.3 eV that Ozaki et al., 2016 give for Si 2p, which we take for the doublet's centre).", "known_errors": "Our lab check was on faces of metals, clean and with atoms or small molecules. r²SCAN missed 19 measured shifts of the substrate's own top atoms by 0.07 eV on average, or 20% of their mean size (RPBE by 0.06 eV and PBEsol by 0.06 eV), and by 0.1 at most, and had the right sign in 15 of the 15 of 0.2 eV or more. It missed 34 binding energies by 0.20 eV on average, or 0.05% (RPBE by 0.26 eV and PBEsol by 0.27 eV), and by 0.7 at most. In a change of those from one species or surface to another it missed by 0.29 eV, or 23% of the changes' mean size. That met our own marks. It had no case like this one, with such a species on this sort of substrate, so these values' errors may be larger. A transition metal's own line in a compound is less sure: r²SCAN missed 6 measured shifts of Ti, Cr, Fe and Co between gases by 0.45 eV on average, or 18% (HSE06 by 0.30 eV). The scale of Ti and Ni is set in a metallic crystal, and carries over to other materials less well. On such scales r²SCAN's binding energies of gases were off from measurements by -0.1 to +0.1 eV for Sn, -1.2 to -0.3 eV for Ti, -1.1 to -0.3 eV for Cr, +0.3 to +0.4 eV for Fe and +0.2 to +0.9 eV for Co (at most 0.3%), and no other element was tested. A distance between such a line and another element's has that error too, and shifts between like compounds should be surer. On the molecules by which we chose the PAW files, r²SCAN's shifts differed on average from those of all-electron PySCF, whose whole core relaxes, by 0.09 eV for Ti (3%; 3 molecules; 0.10 eV in the final-state part alone), 0.09 eV for Cl (3%; 7 molecules; 0.03 eV in the final-state part alone), 0.08 eV for Ni (8%; 3 molecules; 0.23 eV in the final-state part alone) and 0.18 eV for Si (7%; 6 molecules; 0.11 eV in the final-state part alone). In tests on Al, Cu or Ru, a line moved by 0.02 eV on average and 0.07 at most with the holes twice as far apart, at the same coverage (6 holes, in PBEsol); by 0.01 eV on average and 0.02 at most with a finer k-mesh (6 holes, in PBEsol); by 0.04 eV on average and 0.14 at most with a cutoff of 600 eV and exact projectors (6 holes, in r²SCAN). At the top of a tall species the holes' distance moved one by 0.11 eV. No thicker slab of a metal was tested. No shift of a surface species from a free molecule was checked against measurements, and such a one also has the error of the face's vacuum level. The lines are for this coverage, and include the field of the species in the other cells. In three PBEsol tests outside metals, a quarter of the coverage moved a line by 0.14 to 0.37 eV, or 14 to 27% of the species' change to the vacuum level. A line also depends on its structure: bonds 0.02 Å shorter moved one molecule's Hf 4f by 0.22 eV.", "not_calculated": "The lines of 2 further sorts of atom in or beside the species.", "substrate": {"about": "Its own lines are of a hole in a supercell of 96 atoms of the bulk crystal, at the slab's calculated lattice. The scales' crystals have lattices of their own, so even a pure metal's line can differ a little from the one that sets its scale.", "binding_energy_eV": {"Ni 2p3/2": {"r²SCAN": 853.74, "RPBE": 853.68, "PBEsol": 853.66}, "Si 2p3/2": {"r²SCAN": 99.57, "RPBE": 99.68, "PBEsol": 99.77}}, "clean_face's_work_function_eV": {"r²SCAN": 4.72, "RPBE": 4.54, "PBEsol": 4.73}, "work_function_with_the_species_in_r²SCAN_eV": 4.99}, "lines": [{"line": "Ti 2p3/2", "atom": "Ti1", "which_is": "Ti in Cl3Ti, bonded to 3 Cl, and to 3 Si and 4 Ni of the surface", "atoms_like_it_with_itself": 1, "bond_lengths_ang": {"Cl": [2.32, 2.47, 2.56], "surface Si": [2.52, 2.68, 2.87], "surface Ni": [2.7, 2.73, 2.77, 2.86]}, "height_over_the_clean_face's_outermost_heavy_atom_ang": 0.9, "doubt": "So cases with and without spin compare poorly.", "binding_energy_eV": {"RPBE": 454.5, "PBEsol": 454.5}, "shifts": [{"from": "free TiCl4's Ti bonded to 4 Cl", "eV": {"RPBE": -5.56, "PBEsol": -5.32}, "initial-state_part_in_r²SCAN_eV": -1.82, "final-state_part_in_r²SCAN_eV": -3.88}], "in_r²SCAN": {"bader_charge_without_and_with_the_hole_e": [1.58, 1.19], "species'_gain_of_bader_electrons_with_the_hole": 1.33, "correction_for_the_hole's_images_already_included_eV": 0.0}}, {"line": "Cl 2p3/2", "atom": "Cl2", "which_is": "Cl, bonded to Si of the surface", "atoms_like_it_with_itself": 1, "bond_lengths_ang": {"surface Si": [2.1]}, "height_over_the_clean_face's_outermost_heavy_atom_ang": 2.0, "binding_energy_eV": {"r²SCAN": 198.4, "RPBE": 198.41, "PBEsol": 198.44}, "shifts": [{"from": "free TiCl4's Cl bonded to Ti", "eV": {"r²SCAN": -2.91, "RPBE": -2.97, "PBEsol": -2.86}, "initial-state_part_in_r²SCAN_eV": -0.82, "final-state_part_in_r²SCAN_eV": -2.09}], "in_r²SCAN": {"bader_charge_without_and_with_the_hole_e": [-0.75, -0.07], "species'_gain_of_bader_electrons_with_the_hole": 0.45, "correction_for_the_hole's_images_already_included_eV": -0.02}}, {"line": "Cl 2p3/2", "atom": "Cl3", "which_is": "Cl in Cl3Ti, bonded to Ti, and to Si of the surface", "atoms_like_it_with_itself": 2, "bond_lengths_ang": {"Ti": [2.56], "surface Si": [2.2]}, "height_over_the_clean_face's_outermost_heavy_atom_ang": 2.1, "binding_energy_eV": {"r²SCAN": 198.91, "RPBE": 198.91, "PBEsol": 198.95}, "shifts": [{"from": "free TiCl4's Cl bonded to Ti", "eV": {"r²SCAN": -2.39, "RPBE": -2.47, "PBEsol": -2.35}, "initial-state_part_in_r²SCAN_eV": 0.0, "final-state_part_in_r²SCAN_eV": -2.39}], "in_r²SCAN": {"bader_charge_without_and_with_the_hole_e": [-0.72, -0.09], "species'_gain_of_bader_electrons_with_the_hole": 0.56, "range_of_the_like_atoms'_initial-state_shifts_from_this_one_eV": [0.0, 0.17], "correction_for_the_hole's_images_already_included_eV": -0.01}}, {"line": "Cl 2p3/2", "atom": "Cl4", "which_is": "Cl in Cl3Ti, bonded to Ti, and to Ni of the surface", "atoms_like_it_with_itself": 1, "bond_lengths_ang": {"Ti": [2.32], "surface Ni": [2.3]}, "height_over_the_clean_face's_outermost_heavy_atom_ang": 2.5, "binding_energy_eV": {"r²SCAN": 198.45, "RPBE": 198.48, "PBEsol": 198.52}, "shifts": [{"from": "free TiCl4's Cl bonded to Ti", "eV": {"r²SCAN": -2.85, "RPBE": -2.9, "PBEsol": -2.78}, "initial-state_part_in_r²SCAN_eV": -0.47, "final-state_part_in_r²SCAN_eV": -2.38}], "in_r²SCAN": {"bader_charge_without_and_with_the_hole_e": [-0.57, -0.03], "species'_gain_of_bader_electrons_with_the_hole": 0.66, "correction_for_the_hole's_images_already_included_eV": -0.02}}, {"line": "Ni 2p3/2", "atom": "Ni5", "which_is": "surface Ni bonded to 5 Si, and to Cl and Ti of the species", "atoms_like_it_with_itself": 1, "bond_lengths_ang": {"Si": [2.26, 2.42, 2.46, 2.54, 2.59], "species Cl": [2.3], "species Ti": [2.7]}, "height_over_the_clean_face's_outermost_heavy_atom_ang": 0.3, "binding_energy_eV": {"r²SCAN": 852.77, "RPBE": 852.75, "PBEsol": 852.77}, "shifts": [{"from": "the substrate's own line", "eV": {"r²SCAN": -0.97, "RPBE": -0.92, "PBEsol": -0.9}, "initial-state_part_in_r²SCAN_eV": -0.79, "final-state_part_in_r²SCAN_eV": -0.18}], "in_r²SCAN": {"bader_charge_without_and_with_the_hole_e": [-0.19, 0.14], "correction_for_the_hole's_images_already_included_eV": 0.0}}, {"line": "Si 2p3/2", "atom": "Si6", "which_is": "surface Si bonded to 4 Ni, and to Cl and Ti of the species", "atoms_like_it_with_itself": 2, "bond_lengths_ang": {"Ni": [2.29, 2.33, 2.38, 2.55], "species Cl": [2.2], "species Ti": [2.68]}, "height_over_the_clean_face's_outermost_heavy_atom_ang": 0.0, "binding_energy_eV": {"r²SCAN": 99.88, "RPBE": 99.94, "PBEsol": 100.04}, "shifts": [{"from": "the substrate's own line", "eV": {"r²SCAN": 0.32, "RPBE": 0.26, "PBEsol": 0.27}, "initial-state_part_in_r²SCAN_eV": 0.29, "final-state_part_in_r²SCAN_eV": 0.03}], "in_r²SCAN": {"bader_charge_without_and_with_the_hole_e": [0.64, -0.04], "range_of_the_like_atoms'_initial-state_shifts_from_this_one_eV": [0.0, 0.22], "correction_for_the_hole's_images_already_included_eV": 0.0}}, {"line": "Ni 2p3/2", "atom": "Ni7", "which_is": "surface Ni bonded to 6 Si, and to Ti of the species", "atoms_like_it_with_itself": 2, "bond_lengths_ang": {"Si": [2.35, 2.37, 2.37, 2.42, 2.43, 2.64], "species Ti": [2.77]}, "height_over_the_clean_face's_outermost_heavy_atom_ang": -1.2, "binding_energy_eV": {"r²SCAN": 853.24, "RPBE": 853.19, "PBEsol": 853.18}, "shifts": [{"from": "the substrate's own line", "eV": {"r²SCAN": -0.5, "RPBE": -0.49, "PBEsol": -0.48}, "initial-state_part_in_r²SCAN_eV": -0.37, "final-state_part_in_r²SCAN_eV": -0.13}], "in_r²SCAN": {"bader_charge_without_and_with_the_hole_e": [-0.47, -0.11], "range_of_the_like_atoms'_initial-state_shifts_from_this_one_eV": [0.0, 0.13], "correction_for_the_hole's_images_already_included_eV": 0.0}}, {"line": "Si 2p3/2", "atom": "Si8", "which_is": "surface Si bonded to 6 Ni, and to Ti of the species", "atoms_like_it_with_itself": 1, "bond_lengths_ang": {"Ni": [2.27, 2.28, 2.37, 2.42, 2.46, 2.53], "species Ti": [2.52]}, "height_over_the_clean_face's_outermost_heavy_atom_ang": -1.4, "binding_energy_eV": {"r²SCAN": 99.32, "RPBE": 99.44, "PBEsol": 99.53}, "shifts": [{"from": "the substrate's own line", "eV": {"r²SCAN": -0.25, "RPBE": -0.24, "PBEsol": -0.23}, "initial-state_part_in_r²SCAN_eV": -0.24, "final-state_part_in_r²SCAN_eV": -0.01}], "in_r²SCAN": {"bader_charge_without_and_with_the_hole_e": [0.28, -0.47], "correction_for_the_hole's_images_already_included_eV": 0.0}}], "agreement_of_the_functionals": {"shifts_whose_sign_they_agree_on": 8, "shifts_whose_sign_they_disagree_on": 0, "their_mean_span": "0.11 eV, or 6% of the shifts' mean size"}, "clean_face's_top_atoms'_binding_energies_in_r²SCAN_eV": ["Si bonded to 4 Ni and Si, 0.0 Å deep: 98.99", "Ni bonded to 4 Si, 0.0 Å deep: 852.90", "Si bonded to 5 Ni, 0.0 Å deep: 99.49", "Ni bonded to 5 Si, 0.1 Å deep: 852.82", "Ni bonded to 6 Si, 1.4 Å deep: 853.49", "Si bonded to 6 Ni and Si, 1.7 Å deep: 99.35", "Ni bonded to 6 Si, 2.0 Å deep: 853.55"], "structure": {"about": "In Å, with z along the outward normal. The atoms with lines are numbered, and the rest of the species and the slab's nearest atoms follow.", "cell_ang": [[10.179, 0.0, 0.0], [0.0, 11.095, 0.0], [0.0, 0.0, 20.0]], "atoms": ["Ti1 0.00 0.00 0.00", "Cl2 3.65 0.46 1.04", "Cl3 -2.26 0.27 1.16", "Cl4 0.81 -1.55 1.53", "Ni5 1.36 -2.26 -0.59", "Si6 -2.48 -0.41 -0.92", "Ni7 1.49 1.00 -2.11", "Si8 0.18 -0.97 -2.32", "Cl 0.48 2.08 1.24", "Si 3.02 -0.28 -0.83", "Si 0.28 2.71 -0.88", "Si 2.25 -2.62 -2.64", "Ni -1.19 -2.34 -1.14", "Ni 1.38 -1.25 -4.24", "Ni -3.59 0.97 -2.38", "Si 0.55 1.88 -4.08", "Ni -3.72 -2.44 -0.72", "Ni -1.17 -1.86 -4.12", "Si 2.65 3.12 -2.11", "Si 0.14 -4.33 -0.90", "Ni -1.03 1.25 -2.20", "Si 2.65 -4.43 -0.85", "Ni 4.03 1.28 -2.39", "Ni 3.91 -2.40 -1.13", "Si 3.01 0.30 -4.14", "Si 5.24 -0.87 -2.12", "Si -2.80 -2.63 -2.72", "Si -2.00 0.33 -4.11", "Si 0.49 -3.35 -4.37", "Ni 1.45 -4.74 -2.96", "Ni -1.10 -4.13 -2.93", "Ni -3.72 -1.17 -4.17", "Si -0.20 -0.76 -5.87"]}, "run_times": ["the ground state of a slab in VASP, in PBEsol and then RPBE and then r²SCAN (85 atoms): 1,565 s on 16 vCPUs (AMD EPYC).", "a core hole of a slab in VASP, in PBEsol and then RPBE and then r²SCAN, 8 runs (85 atoms): 1,053 to 3,960 s each on 16 vCPUs (AMD EPYC, Intel Xeon)."]}